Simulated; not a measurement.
{"series": "Ti(CH3CH(CH2)CH3)(N(CH3)2)2Cl* → Ti(CH3C(CH2)CH3)(N(CH3)2)2Cl* + H* (CH3CH(CH2)CH3 is isobutyl, C4H9), on the clean faces of conductors", "what_changes": "the face", "about": "These values are gathered from the members' own records, and the series may have further members that aren't given here. A pair of members is compared in the methods that have both. The methods disagree on it if two put it in opposite orders, each by more than any stated margin, and it's otherwise too close to tell if one is within that margin. Signs are counted likewise. A percentage is null where the mean size is within the margin. Agreement between methods doesn't show that they're right.", "quantities": [{"quantity": "the reaction's energy, in eV", "methods_and_checks": ["Plane-wave PAW DFT. rev-vdW-DF2 made the structures and vibrations, from starts that learned potentials proposed, and r²SCAN+rVV10, optB88-vdW and RPBE are single points on those structures. optB88-vdW is close kin to rev-vdW-DF2, so their agreement shows little, and RPBE has no dispersion, so it binds large fragments too weakly. A star marks what is adsorbed. Each fragment is alone in its cell on a clean face, where a film that grows is crowded and rough. Energies are electronic, with no zero-point energy unless they say so. Against 9 binding energies of H, O and small molecules on Ru, Rh and Ir, derived from measurements, the mean absolute error was 0.33 eV (29% of the mean size) in rev-vdW-DF2, 0.49 (43%) in r²SCAN+rVV10, 0.33 (29%) in optB88-vdW and 0.29 (25%) in RPBE. In rev-vdW-DF2, all of them were too strong. RPBE's error is mostly that of NH₃ and two alkanes, which it binds too weakly or not at all. In rev-vdW-DF2, 7 differences between them of over 0.2 eV (0.61 on average) were 25% off, and 100% had the right sign. So rev-vdW-DF2 missed our pass mark (0.2 eV and 25%, with differences under 50% off and 85% right in sign). Trends between faces are barely tested. No measured case had a halogen, a precursor or a large ligand, or was on Mo or a compound. In all 26 whole reactions that were checked against tabulated enthalpies (of metal halides, carbonyls and RuO₄), all four methods put the way from the gaseous precursor to the film too far uphill, by a mean 1.6 to 1.9 eV a molecule (47% to 57% of the mean size). Their spread doesn't show this error, and how it's shared among the steps is unknown."], "members": [{"member": "Al₃Ti(110)", "rev-vdW-DF2": 0.32, "r²SCAN+rVV10": 0.37, "optB88-vdW": 0.33, "RPBE": 0.62}, {"member": "γ-TiAl(110)", "rev-vdW-DF2": 0.06, "r²SCAN+rVV10": 0.12, "optB88-vdW": 0.08, "RPBE": 0.4}], "agreement": {"margin": 0.05, "all methods but RPBE": {"on_each_member's_sign": {"agree": 2, "disagree": 0}, "on_each_pair's_order": {"agree": 1, "disagree": 0}}, "all methods": {"on_each_member's_sign": {"agree": 2, "disagree": 0}, "on_each_pair's_order": {"agree": 1, "disagree": 0}}, "r²SCAN+rVV10 against rev-vdW-DF2": {"on_each_member's_sign": {"agree": 2, "disagree": 0}, "on_each_pair's_order": {"agree": 1, "disagree": 0}, "mean_difference": 0.055, "mean_absolute_difference_as_percent_of_the_mean_size": 28.9, "mean_absolute_difference_in_changes_between_members_as_percent_of_their_mean_size": 3.8}, "optB88-vdW against rev-vdW-DF2": {"on_each_member's_sign": {"agree": 2, "disagree": 0}, "on_each_pair's_order": {"agree": 1, "disagree": 0}, "mean_difference": 0.015, "mean_absolute_difference_as_percent_of_the_mean_size": 7.9, "mean_absolute_difference_in_changes_between_members_as_percent_of_their_mean_size": 3.8}, "RPBE against rev-vdW-DF2": {"on_each_member's_sign": {"agree": 2, "disagree": 0}, "on_each_pair's_order": {"agree": 1, "disagree": 0}, "mean_difference": 0.32, "mean_absolute_difference_as_percent_of_the_mean_size": 168.4, "mean_absolute_difference_in_changes_between_members_as_percent_of_their_mean_size": 15.4}}}, {"quantity": "the barrier, as the rise from the reactants to the highest of them, the top and the products, in eV", "methods_and_checks": ["Plane-wave PAW DFT. rev-vdW-DF2 made the structures and vibrations, from starts that learned potentials proposed, and r²SCAN+rVV10, optB88-vdW and RPBE are single points on those structures. optB88-vdW is close kin to rev-vdW-DF2, so their agreement shows little, and RPBE has no dispersion, so it binds large fragments too weakly. A star marks what is adsorbed. Each fragment is alone in its cell on a clean face, where a film that grows is crowded and rough. Energies are electronic, with no zero-point energy unless they say so. Against 15 barriers of small molecules on Ru, Rh, Ir and NiAl, derived from measurements (three are those of functionals that match molecular beams, one of them RPBE), the mean absolute error was 0.41 eV (46% of the mean size) in rev-vdW-DF2, 0.50 (55%) in r²SCAN+rVV10, 0.35 (39%) in optB88-vdW and 0.16 (18%) in RPBE. On average rev-vdW-DF2 put the 7 from the gas 0.56 eV (77%) too low, the 5 splittings on the surface 0.29 eV (31%) too low and the 3 recombinations 0.28 eV (22%) too high. In rev-vdW-DF2, 29 differences between them of over 0.2 eV (0.87 on average) were 58% off, and 86% had the right sign. So rev-vdW-DF2 missed our pass mark (0.2 eV and 25%, with differences under 50% off and 85% right in sign). RPBE met it. Trends between faces are barely tested. No measured case had a halogen, a precursor or a large ligand, or was on Mo or a silicide. In all 26 whole reactions that were checked against tabulated enthalpies (of metal halides, carbonyls and RuO₄), all four methods put the way from the gaseous precursor to the film too far uphill, by a mean 1.6 to 1.9 eV a molecule (47% to 57% of the mean size). Their spread doesn't show this error, and how it's shared among the steps is unknown."], "members": [{"member": "Al₃Ti(110)", "note": "Further bonds part past its top. The top has a moment in r²SCAN+rVV10 that differs from rev-vdW-DF2's by over 2 μB, so that energy may include the slab's own magnetism.", "rev-vdW-DF2": 1.13, "r²SCAN+rVV10": 1.16, "optB88-vdW": 1.1, "RPBE": 1.11}, {"member": "γ-TiAl(110)", "note": "Further bonds part past its top.", "r²SCAN+rVV10": 1.33, "optB88-vdW": 1.32, "RPBE": 1.5}]}]}